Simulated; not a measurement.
{"formula": "K2CoF6", "space_group": "Fm-3m", "property": "band gap", "method": {"name": "HSE06, without phonons or spin–orbit coupling", "program": "dft", "known_error": "In our tests on 44 magnetic insulators of 3d metals, HSE06 missed the measured gap, mostly an edge of absorption, by 0.7 eV on average, and was usually too wide."}, "notes": ["The least direct gap is taken within one spin.", "Excitations within a partly filled d shell can absorb light far below this gap.", "The remaining notes are on the crystal's structure and ground state.", "r²SCAN+U can choose the wrong magnetic order, or give one to a crystal that really has none.", "With a U, an order of the d orbitals can distort a crystal far more than it really does."], "caution": "The crystal's structure or ground state is in some doubt; see the notes after the results.", "structure": {"cell": {"a": 8.063}, "sites": [["K", "8c", 0.25, 0.25, 0.25], ["Co", "4a", 0, 0, 0], ["F", "24e", 0.2216, 0, 0]], "relaxed_in": "r²SCAN+U (U = 2.3 eV on Co)", "starting_structure": "a calculated one from the Materials Project"}, "values": {"band_gap_eV": 3.82, "gap_type": "indirect", "valence_top_at": "X", "conduction_bottom_at": "Γ", "least_direct_gap_eV": 3.86, "least_direct_gap_at": "X", "sizes_of_the_largest_moments_within_atomic_spheres_μB": {"Co": 0.93}}, "ground_state": {"method": "r²SCAN+U", "program": "dft", "energy_above_hull_meV_per_atom": 0, "band_gap_eV": 2.31, "magnetic_order": "ferromagnetic", "kind_of_order_is_decided_in_this_method": false}, "notes_on_the_results": {"notes": ["Both edges belong to the minority spin.", "The remaining notes are on the crystal's structure and ground state.", "The crystal's relaxation began in space group I4/mmm with 9 atoms in the primitive cell, and ended within 0.03 Å of the higher symmetry of space group Fm-3m.", "The magnetic order is undecided, since the lowest states are too close to rank with confidence.", "The gap depends on the order: in r²SCAN+U and on the same k-points, another state, with opposed spins and no net moment, has a gap that is 0.07 eV wider."]}, "run_times": {"this_property": ["HSE06 single point with band energies (9 atoms, 60 k-points, bands at 4 k-points, spin-polarised): 18 s on 16 vCPUs (AMD EPYC)."]}}